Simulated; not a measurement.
{"formula": "GdFeO3", "space_group": "Pnma", "property": "the electronic and static permittivities, Born charges and optical vibrations at Γ", "method": {"name": "the dielectric response, starting from the crystal as relaxed in r²SCAN+U (U = 2.5 eV on Fe)", "program": "our DFT code", "run_in": "r²SCAN+U, with HSE06's ε∞", "as_run": ["Our DFT code calculated the vibrations at Γ and the Born charges in r²SCAN+U, from the forces and the Berry phases with atoms moved, for the relaxed crystal, in its magnetic order and averaged over that order's domains. Perturbation theory here doesn't take that functional with spin, so the electronic permittivity is HSE06's, on the same structure. In our tests HSE06's electronic permittivity was 5% below the measured one in MnO, and 7 to 25% below PBEsol+U's in four oxides."], "by_quantity": ["birefringence: HSE06, on the structure from r²SCAN+U, of the electrons alone, at long wavelengths; in size", "electronic permittivity: HSE06, on the structure from r²SCAN+U", "refractive index: HSE06, on the structure from r²SCAN+U, of the electrons alone, at long wavelengths"], "in_general": "Perturbation theory gives the electronic permittivity and, except in most magnets, the Born charges. Where it can't take the ground state's functional, another stands in. Harmonic vibrations give the ions' part. Against measurements, r²SCAN's electronic permittivity was typically 5% off (HSE06's 2%), at worst 31% high or 66% low, and the top frequency 3%. Across 120 crystals, r²SCAN's static permittivity was typically 4% off below 20, and 21% above. Our DFT code gives the electrons' response and force constants. A repeat uses VASP. Our own scripts take slopes where runs give only forces or Berry phases, impose symmetry and sum rules, find the modes, and apply Gonze and Lee's formulas."}, "notes": ["Our DFT code calculated the vibrations at Γ and the Born charges in r²SCAN+U, from the forces and the Berry phases with atoms moved, for the relaxed crystal, in its magnetic order and averaged over that order's domains. Perturbation theory here doesn't take that functional with spin, so the electronic permittivity is HSE06's, on the same structure. In our tests HSE06's electronic permittivity was 5% below the measured one in MnO, and 7 to 25% below PBEsol+U's in four oxides."], "structure": {"cell": {"a": 5.619, "b": 7.684, "c": 5.348}, "sites": [["Gd", "4c", 0.0638, 0.25, 0.4832], ["Fe", "4a", 0, 0, 0], ["O", "4c", 0.4653, 0.25, 0.604], ["O", "8d", 0.1988, 0.554, 0.6968]], "relaxed_in": "r²SCAN+U (U = 2.5 eV on Fe)", "starting_structure": "a measured one from the Crystallography Open Database"}, "values": {"electronic_permittivity": "5.1 (in HSE06, on the structure from r²SCAN+U)", "static_permittivity": 25.5, "refractive_index": "2.259 (in HSE06, on the structure from r²SCAN+U)", "birefringence": "0.042 (in HSE06, on the structure from r²SCAN+U)", "lowest_optical_vibration_at_Γ_in_cm⁻¹": "83 (in r²SCAN+U)", "highest_vibration_at_Γ_without_the_longitudinal_shift_in_cm⁻¹": "649 (in r²SCAN+U)", "highest_vibration_at_Γ_with_the_longitudinal_shift_in_cm⁻¹": 651}, "notes_on_the_results": {"notes": ["Electronic permittivity ε∞, with the ions held: 5.19 along a, 5.00 along b and 5.12 along c, with a mean of 5.10. Well below the gap and above the vibrations, the mean gives a refractive index of 2.259, and the birefringence is 0.042.", "Born charges in e, as means over directions: Gd +3.99, Fe +3.99, O1 −2.67 (principal values −3.22, −2.83 and −1.98), O2 −2.65 (principal values −3.34, −2.41 and −2.21).", "Static permittivity, with the ions free and the cell held: 24.2 along a, 25.7 along b and 26.8 along c, with a mean of 25.5. Of the 20.4 that the ions add to the mean, 2.80 comes from the vibration at 159 cm⁻¹ (kinetic energy 42% O, 34% Gd and 24% Fe), 2.68 from that at 253 cm⁻¹ (66% Fe and 31% O) and 2.65 from that at 305 cm⁻¹ (60% Fe and 36% O). The lowest vibration that adds 0.1 or more is at 111 cm⁻¹ (80% Gd and 17% Fe), and adds 0.10. The polar vibrations' mean frequency, weighted by what each adds and taken over inverse squares, is 226 cm⁻¹.", "Optical vibrations at Γ, without the longitudinal shift, run from 83 to 649 cm⁻¹, and number 57. The lowest one's kinetic energy is 85% Gd, and the highest one's 100% O. With the field that a long polar wave brings, the highest frequency in any direction is 651 cm⁻¹, and that vibration's kinetic energy is 81% O and 15% Fe.", "For comparison, the crystal was relaxed again and calculated wholly in PBEsol, with a U of 3.5 eV on Fe. Its volume there is 1.4% smaller. That gives a mean electronic permittivity of 6.77 and a static one of 29.7, with the lowest vibration at 78 cm⁻¹."]}, "run_times": {"this_calculation": ["Our DFT code, r²SCAN+U finite-difference Γ-point phonons with their ground state (20 atoms, 72 k-points, spin-polarised): 17 min on 16 vCPUs (AMD EPYC).", "Our DFT code, r²SCAN+U single point with Berry-phase polarisation, 31 runs (20 atoms, 120 k-points, spin-polarised): 83 s to 4.0 min each on 16 vCPUs, summing to 80 min.", "Our DFT code, HSE06 single point (20 atoms, 24 k-points, spin-polarised): 3.1 min on 16 vCPUs (AMD EPYC).", "Our DFT code, HSE06 DFPT permittivity and Born charges with their ground state (20 atoms, 24 k-points, spin-polarised): 14 min on 32 vCPUs (Intel Xeon).", "Our DFT code, PBEsol+U single point (20 atoms, 36 k-points, spin-polarised): 29 s on 4 vCPUs (AMD EPYC).", "Our DFT code, PBEsol+U single point (20 atoms, 180 k-points, spin-polarised): 34 s on 16 vCPUs (AMD EPYC).", "Our DFT code, PBEsol+U relaxation (20 atoms, 36 k-points, spin-polarised, 6 steps): 41 s on 16 vCPUs (AMD EPYC).", "Our DFT code, PBEsol+U single point with band energies, 2 runs (20 atoms, 180 k-points, spin-polarised): 55 s (bands at 102 k-points) and 71 s (bands at 5 k-points) on 16 vCPUs.", "Our DFT code, PBEsol+U DFPT Γ-point phonons, permittivity and Born charges with their ground state (20 atoms, 72 k-points, 288-point k-mesh for the field's response in a reduced basis, spin-polarised): 39 min on 16 vCPUs (AMD EPYC).", "Together these used 46 vCPU-hours."]}}